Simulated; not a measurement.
{"formula": "Mg2HfPd9", "space_group": "P4/mmm", "property": "optical response and colour of a metal", "method": {"name": "r²SCAN", "program": "dft", "known_error": "In our tests on 21 metals, its reflectance near 633 nm missed the measured one by 4 percentage points in the median, but by 19 to 28 in copper, TiN and AuAl₂, and in an earlier test by 38 in VN."}, "notes": ["The spectrum is that of independent particles, without local fields or spin–orbit coupling. The free electrons' damping isn't calculated, but taken as 0.1 eV. The transitions between bands are smeared by 0.1 eV, and their lifetimes, which would smooth peaks and dips, are left out.", "A reflectance is a flat surface's at normal incidence, and the colour is that of its mirror reflection in daylight. They and ε are means over polarisations. The film is free-standing and has that mean ε, and the sunlight is AM1.5G. The sphere is far smaller than the wavelength, and a value for a range is a mean over photon energy.", "The lowest plasmon is taken as the first energy at which ε₁ rises through zero with an ε₂ under 2, or under 5 if that zero is sharp."], "values": {"unscreened_plasma_energy_of_free_electrons_eV": 4.54, "least_unscreened_plasma_energy_over_polarisations_eV": 3.89, "polarisation_of_plasmon_and_onset": "across c", "lowest_plasmon_eV": null, "interband_onset_eV": null, "reflectance_percent": {"450 nm": 64, "550 nm": 64, "633 nm": 52, "650 nm": 51}, "permittivity_at_633_nm": {"ε1": 13, "ε2": 25}, "interband_ε2": {"0.5 eV": 56, "0.75 eV": 32, "1 eV": 18, "1.25 eV": 14, "1.5 eV": 16, "2 eV": 27, "3 eV": 11, "5 eV": 6.7}, "colour_CIELAB": {"L*": 83, "a*": -7, "b*": -2, "C*": 7}, "sunlight_absorbed_by_an_opaque_piece_percent": 40, "daylight_through_a_10_nm_film_percent": 13, "width_of_hyperbolic_range_eV": 0.0, "absorption_of_a_small_sphere_in_water_um2_per_um3": {"400 to 700 nm": 13, "700 to 1350 nm": 7.0}, "mean_interband_ε2_from_800_to_2500_nm": 24}, "structure": {"cell": {"a": 3.957, "c": 11.825}, "sites": [["Mg", "2g", 0, 0, 0.3366], ["Hf", "1a", 0, 0, 0], ["Pd", "1c", 0.5, 0.5, 0], ["Pd", "2e", 0, 0.5, 0.5], ["Pd", "2h", 0.5, 0.5, 0.3327], ["Pd", "4i", 0, 0.5, 0.1665]], "relaxed_in": "r²SCAN", "starting_structure": "a calculated one from the Alexandria database"}, "ground_state": {"method": "r²SCAN", "program": "dft", "energy_above_hull_meV_per_atom": 10, "magnetic_order": "none"}, "notes_on_the_results": {"notes": ["The free electrons' plasma energy is 4.54 eV (4.8 across c and 3.9 along c). The plasmon is given for light polarised across c, where the crystal conducts best. That polarisation's ε₁ first rises through zero at 1.35 eV, but with an ε₂ of 16 that is too damped to count as a plasmon. That polarisation has no plasmon up to 24 eV.", "Up to 8 eV, the mean ε₂ of the transitions between bands has a local peak of 36 at 2.2 eV. For light polarised across c, the ε₂ of the transitions between bands is already over 1 at 0.3 eV, the lowest energy that is looked at, so no onset is given.", "At 633 nm, depending on the polarisation, it reflects 51% across c and 54% along c, a contrast of 3 points.", "Between 0.5 and 5 eV, a small sphere of it in water absorbs with its most prominent peak at 1.31 eV, where its cross-section for each volume is 8.9 μm² per μm³ and ε is −1.6 + 15i. By 5 eV that cross-section has risen further, to 81. The sphere's plasmon needs ε₁ near −3.5 and a small ε₂."]}, "run_times": {"this_property": ["r²SCAN single point with independent-particle optics (12 atoms, 324 k-points, 162-point k-mesh for the optics, 213 bands, k·p interpolation between the k-points): 3.9 min on 4 vCPUs (AMD EPYC)."]}}